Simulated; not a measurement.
{"formula": "LaSe2F", "space_group": "P-1", "property": "dielectric response", "method": {"name": "r²SCAN perturbation theory, at 0 K", "program": "dft", "known_error": "In our tests against measurements, in r²SCAN, electronic permittivities of main-group and closed-shell compounds were typically 4% too high (65 crystals), and static ones under 20 were 4% off (85, mostly measured at room temperature)."}, "notes": ["In our tests on crystals that have gaps under 1.5 eV and no Pb or Bi, the electronic permittivity was up to 40% off.", "The indices and the reflectance, at normal incidence, hold well below the gap and above the vibrations, and the polarisability is by Clausius and Mossotti's relation. A single permittivity is a mean over directions, and the single index and the reflectance follow from the mean electronic permittivity. The principal indices are listed lowest first, and the birefringence is their spread.", "Tensors have x along a and y in the plane of a and b, and a Born tensor is that of the atom at its site's listed position, with a row for each direction of the field. An element's sites are numbered in the structure's order.", "The listed frequencies are harmonic, at Γ and transverse, with each degenerate set given once. Stability away from Γ wasn't calculated.", "The remaining notes are on the crystal's structure and ground state.", "The gap in r²SCAN is typically 20 to 30% too narrow, by our tests."], "caution": "Some of these results are doubtful; see the notes after them.", "structure": {"cell": {"a": 4.219, "b": 5.843, "c": 8.449, "alpha": 94.98, "beta": 97.52, "gamma": 110.47}, "sites": [["La", "2i", 0.2049, 0.0214, 0.2928], ["Se", "2i", 0.0732, 0.5409, 0.6457], ["Se", "2i", 0.4815, 0.1938, 0.9745], ["F", "2i", 0.315, 0.085, 0.5815]], "relaxed_in": "r²SCAN", "starting_structure": "a calculated one from the Alexandria database"}, "values": {"static_permittivity": 12.3, "electronic_permittivity": 6.06, "ionic_permittivity": 6.24, "refractive_index": 2.46, "principal_refractive_indices": [2.287, 2.414, 2.671], "birefringence": 0.384, "reflectance_below_the_gap": 0.178, "electronic_polarisability_Å3_per_formula_unit": 14.4, "static_permittivity_tensor": [[12.4, 0, 0.2], [0, 11.0, 0.2], [0.2, 0.2, 13.5]], "electronic_permittivity_tensor": [[5.33, -0.13, 0.22], [-0.13, 5.99, 0.54], [0.22, 0.54, 6.87]], "born_charges_e": [{"site": "La", "mean": 4.17, "tensor": [[4.39, 0.18, -0.2], [0.09, 3.64, -0.26], [-0.2, 0.07, 4.48]]}, {"site": "Se1", "mean": -1.07, "tensor": [[-1.13, -0.01, 0.07], [0.02, -1.83, 0.08], [0.18, -0.11, -0.25]]}, {"site": "Se2", "mean": -1.35, "tensor": [[-1.45, -0.19, 0.1], [-0.15, -0.54, -0.23], [0.02, -0.23, -2.06]]}, {"site": "F", "mean": -1.75, "tensor": [[-1.81, 0.02, 0.03], [0.04, -1.27, 0.4], [0, 0.27, -2.16]]}], "infrared_active_frequencies_cm-1": [57, 72, 79, 109, 134, 144, 229, 238, 317], "permittivity_that_each_adds": [0.22, 0.16, 0.11, 1.22, 1.59, 1.49, 0.35, 0.56, 0.51], "other_optical_frequencies_cm-1": [49, 76, 103, 124, 128, 153, 187, 232, 239, 265, 311, 349], "highest_polar_longitudinal_frequency_cm-1": 357}, "ground_state": {"method": "r²SCAN", "program": "dft", "energy_above_hull_meV_per_atom": 67, "magnetic_order": "none"}, "notes_on_the_results": {"notes": ["The k-mesh may be coarse for the vibrations. It wasn't refined further, since a small error in their forces would change the static permittivity by under 4%.", "The least direct gap is only 1.22 eV in r²SCAN, whose gaps are usually too narrow, so the electronic permittivity and the figures that grow with it may be too large. In our tests r²SCAN's ε∞ was 7% above measurement in GaAs, but 29% in Cu₂O, whose band edge has d states.", "Of the 6.24 that the ions add to the mean permittivity, 1.59 comes from the vibration at 134 cm⁻¹ (kinetic energy 66% Se and 34% La), 1.49 from that at 144 cm⁻¹ (48% Se and 47% La) and 1.22 from that at 109 cm⁻¹ (57% Se and 40% La). The lowest vibration that adds 0.1 or more is at 57 cm⁻¹ (87% Se and 10% La), and adds 0.22. The polar vibrations' mean frequency, weighted by what each adds and taken over inverse squares, is 124 cm⁻¹.", "The lowest optical vibration's kinetic energy is 67% La and 27% Se, and the highest one's 99% F.", "The structure's symmetry forbids piezoelectricity."]}, "run_times": {"this_property": ["r²SCAN DFPT Γ-point phonons, permittivity and Born charges with their ground state (8 atoms, 140 k-points, further k-points of its own for the field's response): 1.9 min on 16 vCPUs (Intel Xeon)."]}}